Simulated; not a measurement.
{"formula": "MnIn2I8", "space_group": "C2/m", "property": "refractive index and optical absorption", "method": {"name": "r²SCAN+U+rVV10 by independent particles, moved to HSE06's gap, without excitons, local fields, phonons or spin–orbit coupling", "program": "dft", "known_error": "We have no test on magnets, and in our tests on 54 other crystals with direct gaps over 1.2 eV, it missed the refractive index measured below the gap by 3% on average."}, "notes": ["In a magnet one shift for all transitions is crude, and those within an ion's own shell, which colour many such crystals, are missing. Local fields would lower the index and the absorption most for light polarised perpendicular to its chains. If p, d or f levels of I form a band edge, spin–orbit coupling mixes them, which can brighten a weak or forbidden transition, though not one that parity forbids, and can shrink the spread between polarisations.", "Spin–orbit coupling, which is left out, narrows the band gap by an estimated 0.23 eV, and may move the onsets by as much.", "The onsets share the error of HSE06's gap. We have no test on such magnets, and in our tests on 44 magnetic insulators of 3d metals HSE06 missed the measured gap by 0.7 eV on average.", "The remaining notes are on the crystal's structure and ground state.", "In our tests on five chlorides and bromides, the gap in r²SCAN with a U was up to 1.5 eV too narrow.", "With spin–orbit coupling a gap in r²SCAN+U+rVV10 is usually too narrow, so it needn't be nearer the real one than the gap without.", "r²SCAN+U+rVV10 can choose the wrong magnetic order, or give one to a crystal that really has none."], "caution": "The crystal's structure or ground state is in some doubt; see the notes after the results.", "values": {"refractive_index_at_long_wavelengths": 2.14, "electronic_permittivity": 4.58, "refractive_index_at_589_nm": 2.27, "refractive_index_at_589_nm_by_polarisation": {"along b": 2.18, "at 34° from a": 2.29, "at 33° from c": 2.32}, "birefringence_at_long_wavelengths": 0.12, "birefringence_at_589_nm": 0.146, "abbe_number": null, "onset_of_direct_absorption_at_1_per_μm_eV": 2.65, "onset_above_band_gap_eV": 0.1, "onset_of_direct_absorption_at_10_per_μm_eV": 3.53, "direct_absorption_at_589_nm_per_μm": 0, "efficiency_of_an_ideal_solar_cell_0.5_μm_thick_by_direct_absorption_percent": 9.4}, "structure": {"cell": {"a": 14.959, "b": 8.572, "c": 7.031, "beta": 91.49}, "sites": [["Mn", "2a", 0, 0, 0], ["In", "4i", 0.1722, 0, 0.6041], ["I", "4i", 0.1747, 0, 0.2148], ["I", "4i", 0.3433, 0, 0.7289], ["I", "8j", 0.0744, 0.2414, 0.759]], "relaxed_in": "r²SCAN+U+rVV10 (U = 1.7 eV on Mn)", "starting_structure": "a calculated one from the Alexandria database"}, "ground_state": {"method": "r²SCAN+U+rVV10", "program": "dft", "energy_above_hull_meV_per_atom": 32, "magnetic_order": "antiferromagnetic", "kind_of_order_is_decided_in_this_method": false}, "notes_on_the_results": {"notes": ["Every transition is moved up by 0.55 eV, which makes the least direct gap 2.57 eV, as in HSE06. That is also its band gap, to within 0.02 eV.", "The transition across r²SCAN+U+rVV10's least direct gap is weak: its Kane energy 2|p|²/m is 0.55 eV, as a mean over polarisations. That is summed over the 2 transitions within about 0.03 eV of the lowest. The first transition at that point whose mean Kane energy is 1 eV or more lies 0.11 eV higher.", "Some polarisation reaches 1 per μm at 2.58 eV, and at 2.79 eV all of them do, a spread of 0.21 eV. The first polarisation lies along b and the last at 35° from a, 90° apart.", "Up to 10 eV, the mean ε₂, smoothed by 0.1 eV, has peaks of 5.0 at 6.0 eV and 6.8 at 7.4 eV.", "The mean index rises by 0.1465 from 656 to 486 nm, for an Abbe number of 8.6, which doesn't count, since the crystal absorbs at or near those wavelengths.", "Sunlight (AM1.5G) offers 5.6 mA/cm² above the band gap of 2.55 eV, of which a film 500 nm thick on a mirror, with no reflection at its front, absorbs 4.6. With only the radiative loss of a perfect absorber with that gap, a film's efficiency would be 9.4%.", "The remaining notes are on the crystal's structure and ground state.", "The crystal's relaxation moved far from the starting structure.", "Another structure of this formula, one from Alexandria in space group C2/c, lies 8 meV per atom below the crystal.", "The magnetic order is undecided, since the lowest states are too close to rank with confidence. The spins lie 7.0 Å or more apart and hardly couple, so they would be paramagnetic at all but the lowest temperatures.", "The ground state's band edges weren't searched for again with spin–orbit coupling, so its gap with that may be too wide."]}, "run_times": {"this_property": ["HSE06 single point with band energies (22 atoms, 12 k-points, bands at 5 k-points, spin-polarised): 99 s on 32 vCPUs (Intel Xeon).", "r²SCAN+U+rVV10 single point with independent-particle optics (22 atoms, 45 k-points, 336 bands, k·p interpolation between the k-points, spin-polarised): 1.7 min on 16 vCPUs (AMD EPYC).", "r²SCAN+U+rVV10 single point with independent-particle optics (22 atoms, 45 k-points, 1 k-point for the optics, 58 empty bands, spin-polarised): 46 s on 16 vCPUs (AMD EPYC).", "Together these used 92 vCPU-minutes."]}}